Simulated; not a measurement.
{"formula": "K2PbSnBr6", "space_group": "R3", "property": "band gap", "method": {"name": "HSE06, without phonons or spin–orbit coupling, but for the values that name the coupling", "program": "dft", "known_error": "In our tests on 56 compounds of Tl, Pb or Bi, HSE06 without spin–orbit coupling missed the measured gap by 0.5 eV on average, and was usually too wide."}, "notes": ["The change that spin–orbit coupling makes to the gap is from HSE06 made self-consistent with it.", "If this is a halide perovskite, its gap with the coupling is far too narrow: in our tests by 0.5 eV with germanium, and in static cubic cells by 1.1 to 2.1 with tin and 1.5 with lead."], "structure": {"cell": {"a": 8.012, "c": 19.781}, "sites": [["K", "3a", 0, 0, 0], ["K", "3a", 0, 0, 0.4992], ["Pb", "3a", 0, 0, 0.2146], ["Sn", "3a", 0, 0, 0.7137], ["Br", "9b", 0.065, 0.3518, 0.7884], ["Br", "9b", 0.069, 0.7107, 0.29]], "relaxed_in": "r²SCAN+rVV10", "starting_structure": "a calculated one from the Alexandria database"}, "values": {"band_gap_eV": 2.63, "gap_type": "direct", "valence_top_at": "Γ", "conduction_bottom_at": "Γ", "least_direct_gap_eV": 2.63, "band_gap_with_spin_orbit_eV": 1.85, "gap_type_with_spin_orbit": "indirect, but nearly direct", "least_direct_gap_with_spin_orbit_eV": 1.87}, "ground_state": {"method": "r²SCAN+rVV10", "program": "dft", "energy_above_hull_meV_per_atom": 41, "band_gap_eV": 2.3, "band_gap_with_spin_orbit_eV": 1.53, "magnetic_order": "none"}, "run_times": {"this_property": ["HSE06 single point with band energies, 2 runs (10 atoms): 17 s (3×3×3 k-mesh, bands at 1 k-point) and 19 s (2×2×2 k-mesh, bands at 2 k-points) on 16 vCPUs (Intel Xeon).", "HSE06+SOC single point with band energies (10 atoms, 2×2×2 k-mesh, bands at 2 k-points): 4.5 min on 16 vCPUs (Intel Xeon).", "Together these used 82 vCPU-minutes."]}}